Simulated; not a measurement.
{"material": "amorphous Zr₅₅Si₃₆Hf₉ oxide", "family": "amorphous high-κ oxides", "design": {"base": "Zr", "second": "Hf", "second_percent": 9, "third": "Si", "third_percent": 36, "fourth": null, "fourth_percent": 0, "nitrogen": 0}, "nominal_atomic_percent": {"Hf": 3.0, "O": 66.67, "Si": 12.0, "Zr": 18.33}, "method": "One cell of this glass, which learned potentials quenched from the melt and DFT then relaxed. One cell's values scatter about the glass's. Springs kept the hot anions from pairing. So fast a quench leaves more disorder than a real glass has, and the composition may really crystallise or unmix. VASP then calculated the cells in r²SCAN+rVV10 at one k-point, without spin. A cell counts as relaxed if no force is over 0.15 eV/Å. A learned potential proposes how the ions follow a strain or a field, and directions in which it slides are pinned. That can leave one cell's modulus a fifth too high. The moduli are Voigt's averages, an upper bound. Neighbours are counted within 1.32 times the cation's usual distance to its three nearest anions, and their means are over the cations. The mean bond length averages each kind of bond's median. The formation energy is from the elements' crystals and molecules, whose runs had their own cutoff and k-meshes, with no correction. The electrons' responses are plain r²SCAN's. The spectrum is of independent electrons on a finer mesh, with the empty bands raised by HSE06's shift. Tauc's line is fitted where α is 30,000 to 200,000 per cm, and no gap is given where it ends well below the cells' lowest transitions. The index is at 633 nm, from ε∞ in a finite field, with that spectrum's dispersion.", "check_against_measurements": {"summary": "Against measurements on dense films and bulk glasses of oxides and oxynitrides, this method's mean error, and its root-mean-square error in a change, were: density 1% low and 5% (45 cases); Young's modulus 18% low and 21% (29 cases); index 1% high and 3% (34 cases); dielectric constant κ 3% low and 37% (76 cases); Tauc gap 13% low and 23% (31 cases, and 1 with no value). Over amorphous materials of all sorts, they were 1% high and 2% for 50 bond lengths, and 1% high and 13% for 53 coordination numbers. No formation energy or thermal conductivity was compared.", "properties": {"density": {"bar": "met", "least_change_taken_as_resolved": "12%"}, "Young's modulus": {"bar": "missed, with an error in a change of 21% (23% among films), against a bar of 11% and 64% for predicting no change", "least_change_taken_as_resolved": "26%"}, "refractive index": {"bar": "missed, with an error in a change of 4.1% among films, against a bar of 3.5% and 19% for predicting no change", "least_change_taken_as_resolved": "7%"}, "dielectric constant κ": {"bar": "missed, with an error in a change of 37% (45% among films), against a bar of 15% and 90% for predicting no change", "least_change_taken_as_resolved": "57%"}, "Tauc gap": {"bar": "missed, with an error in a change of 23%, against a bar of 9% and 39% for predicting no change", "least_change_taken_as_resolved": "26%"}, "mean bond length": {"bar": "missed, with an error in a change of 2.7% among films, against a bar of 2% and 22% for predicting no change", "least_change_taken_as_resolved": "4%"}, "mean coordination number": {"bar": "missed, with an error in a change of 13% (15% among films), against a bar of 10% and 69% for predicting no change", "least_change_taken_as_resolved": "17%"}}}, "known_limit": "In the comparison with measurements, five of nine films with much La or Zr had a calculated κ of 1.6 to 1.8 times the measured one, though two of LaLuO₃ had a third too little. So a rise in κ that comes from adding either may not be real.", "atoms_in_the_cell": {"Hf": 3, "O": 66, "Si": 12, "Zr": 18}, "density_g_per_cm3": 4.591, "youngs_modulus_gpa": 100.689, "mean_coordination": 5.333, "mean_bond_length_angstrom": 1.979, "formation_energy_ev_per_atom": -3.356, "static_dielectric_constant": 12.204, "refractive_index": 1.918, "tauc_gap_ev": 5.373, "bulk_modulus_gpa": 82.047, "shear_modulus_gpa": 38.862, "electronic_dielectric_constant": 3.581, "hse06_gap_between_levels_at_gamma_ev": 5.206, "failures": [], "structure_from_the_learned_potential": {"cubic_cell_side_angstrom": 10.89, "positions_angstrom": {"Hf": [[2.06, 4.898, 4.003], [8.654, 1.9, 7.849], [2.226, 8.452, 6.323]], "O": [[9.538, 3.813, 7.885], [6.277, 9.63, 7.431], [3.141, 9.133, 2.343], [2.597, 9.34, 8.146], [0.986, 8.767, 0.085], [5.29, 5.284, 8.343], [7.479, 0.536, 1.297], [9.579, 6.722, 4.14], [4.149, 5.282, 3.96], [2.242, 2.441, 7.684], [10.714, 6.807, 9.586], [8.608, 0.083, 6.921], [1.064, 4.729, 0.01], [10.359, 2.346, 0.421], [4.125, 7.646, 7.257], [4.056, 3.566, 10.297], [8.955, 3.198, 2.548], [2.521, 6.532, 10.089], [0.49, 5.167, 5.427], [0.228, 7.815, 6.079], [8.319, 0.935, 9.545], [0.674, 3.151, 3.105], [3.685, 1.222, 0.912], [7.089, 7.749, 1.887], [9.892, 10.478, 0.417], [8.847, 8.56, 8.088], [9.859, 10.754, 4.71], [5.534, 0.07, 4.673], [5.52, 7.92, 4.423], [3.294, 6.674, 1.795], [7.689, 9.585, 3.447], [4.75, 3.136, 6.629], [3.212, 0.963, 3.741], [9.228, 6.158, 6.648], [6.774, 7.064, 7.316], [7.613, 5.608, 9.847], [3.543, 0.874, 6.232], [3.653, 0.574, 9.014], [6.777, 5.629, 3.616], [2.382, 6.939, 4.788], [9.988, 8.209, 2.099], [10.773, 1.624, 7.86], [5.635, 3.866, 2.046], [2.781, 3.88, 2.187], [1.201, 10.226, 6.305], [8.173, 8.609, 10.652], [5.949, 3.187, 4.305], [7.112, 1.856, 6.307], [7.145, 3.256, 8.548], [7.987, 1.362, 3.832], [0.687, 5.849, 2.691], [10.191, 2.648, 5.523], [0.662, 0.774, 2.057], [5.474, 7.803, 9.381], [3.399, 9.429, 5.027], [8.055, 8.719, 5.711], [10.872, 9.941, 8.491], [1.198, 5.03, 8.211], [9.363, 5.704, 1.556], [5.806, 0.568, 10.173], [5.267, 5.758, 0.241], [2.399, 3.364, 5.384], [7.037, 2.697, 0.257], [1.249, 0.694, 10.312], [4.11, 9.668, 10.631], [7.0, 4.523, 6.191]], "Si": [[3.958, 0.073, 4.863], [5.548, 4.614, 3.488], [3.299, 2.486, 6.453], [7.24, 1.142, 10.678], [5.282, 6.818, 8.02], [7.492, 8.554, 7.247], [10.169, 6.686, 2.563], [10.364, 6.421, 5.595], [1.081, 5.801, 9.613], [0.053, 0.828, 0.5], [6.228, 3.157, 5.952], [4.213, 0.448, 10.536]], "Zr": [[1.546, 0.433, 8.329], [0.499, 3.504, 7.032], [8.454, 9.479, 1.63], [5.914, 4.089, 9.971], [2.375, 1.854, 2.286], [6.815, 7.053, 0.016], [2.732, 8.322, 0.586], [3.777, 7.695, 3.548], [10.143, 8.72, 9.874], [7.984, 5.112, 7.806], [7.15, 2.482, 2.378], [4.544, 9.515, 8.517], [3.291, 4.998, 0.526], [10.145, 9.732, 6.504], [7.314, 7.535, 3.953], [10.576, 4.054, 1.483], [10.048, 1.732, 3.887], [7.488, 10.841, 5.151]]}}, "structure_relaxed_by_dft": {"cubic_cell_side_angstrom": 10.89, "positions_angstrom": {"Hf": [[2.062, 4.896, 4.005], [8.661, 1.905, 7.831], [2.223, 8.445, 6.324]], "O": [[9.55, 3.817, 7.887], [6.279, 9.627, 7.419], [3.152, 9.135, 2.337], [2.595, 9.338, 8.154], [0.998, 8.765, 0.084], [5.252, 5.28, 8.348], [7.506, 0.547, 1.294], [9.584, 6.729, 4.129], [4.149, 5.283, 3.974], [2.244, 2.44, 7.69], [10.714, 6.797, 9.584], [8.611, 0.083, 6.916], [1.069, 4.725, 0.012], [10.355, 2.348, 0.422], [4.108, 7.644, 7.237], [4.064, 3.54, 10.324], [8.954, 3.212, 2.533], [2.531, 6.524, 10.088], [0.483, 5.159, 5.422], [0.23, 7.808, 6.081], [8.333, 0.945, 9.535], [0.669, 3.151, 3.107], [3.697, 1.214, 0.931], [7.061, 7.776, 1.888], [9.889, 10.474, 0.412], [8.844, 8.558, 8.096], [9.874, 10.756, 4.708], [5.527, 0.073, 4.662], [5.531, 7.913, 4.448], [3.305, 6.663, 1.811], [7.69, 9.587, 3.453], [4.752, 3.125, 6.642], [3.176, 0.949, 3.759], [9.211, 6.171, 6.628], [6.761, 7.056, 7.328], [7.604, 5.616, 9.832], [3.543, 0.862, 6.243], [3.665, 0.58, 9.016], [6.786, 5.623, 3.609], [2.376, 6.938, 4.785], [9.991, 8.225, 2.093], [10.779, 1.619, 7.857], [5.615, 3.871, 2.042], [2.777, 3.873, 2.202], [1.214, 10.221, 6.307], [8.181, 8.601, 10.658], [5.946, 3.189, 4.308], [7.118, 1.86, 6.298], [7.155, 3.261, 8.538], [7.99, 1.362, 3.821], [0.691, 5.853, 2.688], [10.161, 2.64, 5.538], [0.637, 0.772, 2.07], [5.451, 7.806, 9.373], [3.406, 9.419, 5.033], [8.059, 8.712, 5.711], [10.878, 9.937, 8.489], [1.21, 5.032, 8.203], [9.366, 5.72, 1.544], [5.82, 0.572, 10.183], [5.263, 5.761, 0.234], [2.402, 3.353, 5.382], [7.029, 2.705, 0.258], [1.254, 0.698, 10.322], [4.119, 9.674, 10.628], [6.994, 4.536, 6.2]], "Si": [[3.95, 0.065, 4.866], [5.545, 4.618, 3.488], [3.299, 2.481, 6.458], [7.257, 1.154, 10.673], [5.255, 6.814, 8.014], [7.493, 8.541, 7.248], [10.179, 6.701, 2.554], [10.361, 6.421, 5.585], [1.09, 5.797, 9.613], [0.046, 0.827, 0.504], [6.227, 3.163, 5.957], [4.226, 0.454, 10.544]], "Zr": [[1.552, 0.433, 8.334], [0.506, 3.505, 7.029], [8.447, 9.493, 1.631], [5.911, 4.095, 9.96], [2.367, 1.843, 2.284], [6.804, 7.061, 0.015], [2.75, 8.314, 0.578], [3.784, 7.697, 3.558], [10.149, 8.721, 9.876], [7.998, 5.118, 7.809], [7.146, 2.496, 2.38], [4.543, 9.534, 8.506], [3.297, 4.987, 0.545], [10.153, 9.736, 6.5], [7.319, 7.533, 3.953], [10.574, 4.062, 1.486], [10.042, 1.735, 3.887], [7.482, 10.844, 5.147]]}}, "run_times": ["melt and quench on the learned potential PET-MAD-S 1.6 (with VASP's single points, to correct its pressure), 6 runs (99 to 102 atoms): 4,852 to 8,356 s each on 4 vCPUs (AMD EPYC).", "r²SCAN+rVV10 relaxation in VASP, 6 runs (99 to 102 atoms): 338 to 713 s each on 16 vCPUs (AMD EPYC).", "r²SCAN response to a field in VASP, 4 runs (99 to 102 atoms): 1,049 to 5,145 s each on 16 vCPUs (AMD EPYC, Intel Xeon).", "r²SCAN+rVV10 force constants in VASP, 4 runs (99 to 102 atoms): 638 to 890 s each on 16 vCPUs (AMD EPYC).", "r²SCAN+rVV10 elastic constants in VASP, 6 runs (99 to 102 atoms): 701 to 1,259 s each on 16 vCPUs (AMD EPYC, Intel Xeon).", "HSE06 levels in VASP, 4 runs (99 to 102 atoms): 192 to 506 s each on 16 vCPUs (AMD EPYC).", "r²SCAN optical spectrum in VASP, 4 runs (99 to 102 atoms): 708 to 1,269 s each on 16 vCPUs (AMD EPYC)."]}